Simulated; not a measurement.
{"formula": "Ag2AlAsS4", "space_group": "P1", "property": "refractive index and optical absorption", "method": {"name": "r²SCAN by independent particles, moved to HSE06's gap, without excitons, local fields, phonons or spin–orbit coupling", "program": "dft", "known_error": "In our tests on 54 crystals with direct gaps over 1.2 eV, it missed the refractive index measured below the gap by 3% on average, while Abbe numbers were about a quarter too high, and absorption near the edge was often only half the measured."}, "notes": ["Local fields, which are strong in a molecule or a molecular ion, would lower the index most along its bonds, and can halve the birefringence.", "The onsets share the error of HSE06's gap. In our tests on 80 compounds of Cu or Ag, HSE06 missed the measured gap by 0.35 eV on average, and was usually too narrow.", "Coordinates of k are in the reciprocal axes of the conventional cell.", "The remaining notes are on the crystal's structure and ground state.", "r²SCAN puts Cu's and Ag's filled d levels too high, so such a compound's gap is typically 0.6 to 1.1 eV too narrow, and can close."], "structure": {"cell": {"a": 5.193, "b": 6.283, "c": 6.364, "alpha": 71.73, "beta": 67.52, "gamma": 88.49}, "sites": [["Ag", "1a", 0, 0, 0], ["Ag", "1a", 0.1957, 0.6367, 0.5636], ["Al", "1a", 0.4594, 0.4961, 0.0044], ["As", "1a", 0.6971, 0.2619, 0.4622], ["S", "1a", 0.1368, 0.186, 0.2536], ["S", "1a", 0.3862, 0.8097, 0.7777], ["S", "1a", 0.6532, 0.6141, 0.2235], ["S", "1a", 0.8047, 0.3361, 0.7593]], "relaxed_in": "r²SCAN", "starting_structure": "a calculated one from the Alexandria database"}, "values": {"refractive_index_at_long_wavelengths": 2.55, "electronic_permittivity": 6.51, "refractive_index_at_589_nm": 2.79, "refractive_index_at_589_nm_by_polarisation": {"nearly perpendicular to the bc plane": 2.68, "at 36° from c": 2.82, "at 53° from b": 2.87}, "birefringence_at_long_wavelengths": 0.139, "birefringence_at_589_nm": 0.197, "abbe_number": null, "onset_of_direct_absorption_at_1_per_μm_eV": 2.78, "onset_above_band_gap_eV": 0.43, "onset_of_direct_absorption_at_10_per_μm_eV": 2.87, "direct_absorption_at_589_nm_per_μm": 0, "efficiency_of_an_ideal_solar_cell_0.5_μm_thick_by_direct_absorption_percent": 6.2}, "ground_state": {"method": "r²SCAN", "program": "dft", "energy_above_hull_meV_per_atom": 104, "magnetic_order": "none"}, "notes_on_the_results": {"notes": ["Every transition is moved up by 0.63 eV, which makes the least direct gap 2.75 eV, as in HSE06. The band gap in HSE06 is 2.35 eV, and without phonons nothing is absorbed between the two.", "The transition across r²SCAN's least direct gap, at a point near k = (0.01, −0.04, 0.15), is weak: its Kane energy 2|p|²/m is 0.64 eV, as a mean over polarisations. The first transition at that point whose mean Kane energy is 1 eV or more lies 1.22 eV higher.", "The polarisations' onsets lie close together: their spread, from where one reaches 1 per μm to where all do, is 0.07 eV.", "Up to 10 eV, the mean ε₂, smoothed by 0.1 eV, has peaks of 7.4 at 4.1 eV and 7.1 at 7.3 eV.", "The mean index rises by 0.2726 from 656 to 486 nm, for an Abbe number of 6.6, which doesn't count, since the crystal absorbs at or near those wavelengths.", "Sunlight (AM1.5G) offers 8.2 mA/cm² above the band gap of 2.35 eV, of which a film 500 nm thick on a mirror, with no reflection at its front, absorbs 3.3 by direct transitions. With only the radiative loss of a perfect absorber with that gap, a film's efficiency would be 6.2%. With so indirect a gap a real film also absorbs with a phonon's help, as silicon does, and could be far more efficient."]}, "run_times": {"this_property": ["HSE06 single point with band energies (8 atoms, 60 k-points, bands at 11 k-points): 22 s on 16 vCPUs (AMD EPYC).", "r²SCAN single point with independent-particle optics (8 atoms, 120 k-points, 60-point k-mesh for the optics, 75 bands, k·p interpolation between the k-points): 56 s on 4 vCPUs (AMD EPYC).", "r²SCAN single point with independent-particle optics (8 atoms, 120 k-points, 1 k-point for the optics, 14 empty bands): 26 s on 4 vCPUs (AMD EPYC).", "Together these used 11 vCPU-minutes."]}}